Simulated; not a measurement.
{"material": "VNi₂ on 3C-SiC(001)", "family": "contacts to silicon carbide", "design": {"semiconductor": "3C-SiC", "face": "(001)", "contact": "VNi2"}, "name": "VNi₂ on 3C-SiC(001)", "semiconductor": "3C-SiC", "semiconductor_face": "(001)", "contact": "VNi2", "contact_structure": "relaxed from COD 1523674", "contact_space_group": "Immm", "spin": "none, so any magnetic order is left out", "terminating_element": null, "segregated_element": null, "method": "Periodic cells of alternating semiconductor and contact, each with two interfaces and its own orientation of the contact, which takes the strain. The learned potential PET-MAD chose each cell's endings and arrangement. Our DFT code then relaxed all but the semiconductor's middle in r²SCAN (PAW, 480 eV). A barrier joins r²SCAN's Fermi level to the bulk's HSE06 band edges through the electrostatic potential in that middle, with spin–orbit coupling in the valence edge. It and the interface energy are means of the cell's two interfaces. The interface energy is against the bulk semiconductor and the strained contact, whose strain energy is the learned potential's, at the chemical potentials given, which are in the middle of any range that is left free, and against the pure element for any added atoms. That with no reservoir has each cell at the potentials that favour it least, of those that the two crystals allow. A relaxation has settled once its forces are under 0.12 eV/Å and the next step promises under 0.03 eV, or once they are under 0.35 eV/Å and two steps have gained under 0.03 eV.", "check_against_measurements": {"summary": "This method failed its comparison with measurements on such contacts. Against 8 published barriers of cleanly laid or reacted contacts on bare 6H-SiC, it was 0.39 eV off (root mean square), and 0.18 eV too high on average. Seven more, on oxygen-covered 3C-SiC, were 0.71 eV too low. Over all 15, the difference between two contacts was 0.51 eV off, which is worse than the 0.41 eV of predicting none, and had the right sign in only 12 of 23 pairs that differ by 0.2 eV or more. Most compounds, and interface energies, are unchecked. The calculated gaps are 0.11 to 0.14 eV under the measured ones in Hara's thesis (Kyoto University). So these values are this method's, and aren't known to be a real contact's.", "properties": {}}, "notes": ["every interface is clean and at 0 K; the search lets the outer 3 to 4 Å of each crystal mix, which for a reactive metal can take up most or all of the contact, as that may be only 11 Å thick", "the search is short and can miss the lowest arrangement, and the barriers have no image lowering or band bending", "the k-mesh is shifted to leave out the zone's centre, so states at a band's very edge aren't sampled; a negative barrier means that the Fermi level lies in the band, and its size is rough", "VASP supplied the band edges' small steps from the k-mesh to the true extrema, and the spin–orbit shift"], "electron_barrier_eV": 0.49, "hole_barrier_eV": 1.73, "hse06_band_gap_eV": 2.22, "interface_energy_J_per_m2": 1.58, "interface_energy_with_no_reservoir_J_per_m2": 2.03, "values_are": "means over the cells", "cells_without_a_result": 0, "barrier_standard_error_eV": 0.16, "barrier_standard_error_is": "from the 0.27 eV by which such a contact's cells usually scatter", "chemical_potentials_against_the_elements_eV": {"Si": -0.36, "C": -0.36, "V": -0.34, "Ni": -0.17}, "cells": [{"contact_face": "(013)", "contact_strains_percent": [5.2, -3.1], "area_angstrom2": 66.3, "formula": "C63Ni58Si70V28", "electron_barrier_eV": 0.48, "hole_barrier_eV": 1.74, "interface_energy_J_per_m2": 1.32, "k_mesh": [4, 4, 1], "largest_force_eV_per_angstrom": 0.111, "relaxation_settled": true, "thickest_mixed_layer_angstrom": 0.0, "contact_atoms": 86, "contact_atoms_over_3.6_angstrom_from_the_semiconductors": 60, "structure_from_the_learned_potential": {"lattice_angstrom": [[3.079, 6.157, 0.0], [-9.236, 3.079, 0.0], [2.338, -0.78, 35.855]], "species": ["Ni", "Ni", "Ni", "Ni", "Ni", "V", "Ni", "V", "V", "Ni", "Ni", "V", "V", "V", "V", "V", "Ni", "Ni", "Ni", "Ni", "Ni", "Ni", "Ni", "Ni", "Ni", "Si", "Si", "Si", "Si", "Si", "Si", "Si", "C", "C", "C", "C", "C", "C", "C", "Si", "Si", "Si", "Si", "Si", "Si", "Si", "C", "C", "C", "C", "C", "C", "C", "Si", "Si", "Si", "Si", "Si", "Si", "Si", "C", "C", "C", "C", "C", "C", "C", "Si", "Si", "Si", "Si", "Si", "Si", "Si", "C", "C", "C", "C", "C", "C", "C", "Si", "Si", "Si", "Si", "Si", "Si", "Si", "C", "C", "C", "C", "C", "C", "C", "Si", "Si", "Si", "Si", "Si", "Si", "Si", "C", "C", "C", "C", "C", "C", "C", "Si", "Si", "Si", "Si", "Si", "Si", "Si", "C", "C", "C", "C", "C", "C", "C", "Si", "Si", "Si", "Si", "Si", "Si", "Si", "C", "C", "C", "C", "C", "C", "C", "Si", "Si", "Si", "Si", "Si", "Si", "Si", "C", "C", "C", "C", "C", "C", "C", "Si", "Si", "Si", "Si", "Si", "Si", "Si", "Ni", "Ni", "Ni", "Ni", "Ni", "Ni", "Ni", "Ni", "V", "V", "Ni", "V", "V", "V", "Ni", "V", "Ni", "Ni", "V", "Ni", "Ni", "V", "Ni", "Ni", "Ni", "Ni", "Ni", "Ni", "Ni", "V", "V", "V", "V", "Ni", "Ni", "Ni", "Ni", "Ni", "Ni", "Ni", "Ni", "V", "V", "V", "V", "Ni", "Ni", "Ni", "Ni", "Ni", "Ni", "Ni", "Ni", "V", "V", "V", "V", "Ni", "Ni", "Ni", "Ni"], "cartesian_positions_angstrom": [[-6.441, 2.272, -14.508], [-4.132, 1.47, -14.504], [-8.813, 3.003, -14.447], [-1.859, 0.702, -14.435], [-6.996, 4.846, -14.438], [-0.598, 5.067, -14.432], [-4.685, 4.143, -14.426], [1.731, 4.304, -14.412], [-2.895, 5.88, -14.411], [-0.089, 2.514, -14.392], [-2.41, 3.316, -14.349], [-5.189, 6.648, -14.32], [-4.915, 2.685, -12.636], [-7.379, 3.39, -12.63], [-2.686, 1.863, -12.432], [-0.381, 1.198, -12.422], [1.398, 2.946, -12.41], [-1.411, 6.28, -12.398], [-0.871, 3.741, -12.367], [0.869, 5.503, -12.364], [-3.683, 7.154, -12.294], [-5.599, 5.13, -12.289], [-3.182, 4.502, -12.225], [-6.08, 7.824, -12.205], [-6.152, 3.069, -10.624], [-1.718, 4.619, -10.447], [1.706, 4.62, -10.433], [-7.967, 4.65, -10.42], [-4.33, 1.516, -10.413], [-4.421, 4.657, -10.378], [-4.83, 7.673, -10.368], [-1.542, 1.541, -10.272], [-1.524, 6.148, -9.307], [1.523, 3.092, -9.3], [-4.619, 6.162, -9.263], [-7.718, 3.092, -9.248], [-4.594, 3.079, -9.247], [-1.539, 3.124, -9.239], [1.537, 6.121, -9.235], [-3.066, 6.179, -8.193], [-6.17, 6.143, -8.19], [-0.001, 3.107, -8.177], [-0.001, 6.133, -8.176], [-3.07, 3.088, -8.159], [3.07, 6.155, -8.158], [-6.156, 3.083, -8.134], [-3.082, 1.534, -7.092], [0.0, 1.551, -7.09], [-3.078, 4.638, -7.09], [-6.157, 7.684, -7.088], [-3.074, 7.696, -7.08], [-6.16, 4.626, -7.079], [-0.002, 4.62, -7.066], [-1.541, 1.541, -5.995], [-4.62, 7.692, -5.992], [-4.614, 4.628, -5.992], [-4.612, 1.54, -5.988], [-7.702, 4.622, -5.989], [1.54, 4.618, -5.988], [-1.542, 4.621, -5.986], [-1.542, 3.078, -4.902], [-1.54, 6.16, -4.899], [-7.696, 6.158, -4.899], [1.541, 6.159, -4.902], [-4.617, 3.084, -4.904], [-4.618, 6.159, -4.899], [-7.698, 3.078, -4.905], [0.0, 0.0, -3.81], [0.0, 3.079, -3.81], [-6.157, 3.079, -3.81], [-6.157, 6.157, -3.81], [0.0, 6.157, -3.81], [-3.079, 3.079, -3.81], [-3.079, 6.157, -3.81], [0.0, 1.539, -2.721], [0.0, 4.618, -2.721], [-6.157, 4.618, -2.721], [-6.157, 7.696, -2.721], [-3.079, 1.539, -2.721], [-3.079, 4.618, -2.721], [-3.079, 7.696, -2.721], [-4.618, 7.696, -1.633], [-7.696, 4.618, -1.633], [-4.618, 1.539, -1.633], [-4.618, 4.618, -1.633], [1.539, 4.618, -1.633], [-1.539, 1.539, -1.633], [-1.539, 4.618, -1.633], [-7.696, 3.079, -0.544], [-7.696, 6.157, -0.544], [-4.618, 3.079, -0.544], [-4.618, 6.157, -0.544], [1.539, 6.157, -0.544], [-1.539, 3.079, -0.544], [-1.539, 6.157, -0.544], [-3.079, 6.157, 0.544], [-6.157, 3.079, 0.544], [0.0, 6.157, 0.544], [-3.079, 3.079, 0.544], [-6.157, 6.157, 0.544], [0.0, 0.0, 0.544], [0.0, 3.079, 0.544], [-3.079, 7.696, 1.633], [-6.157, 4.618, 1.633], [-3.079, 1.539, 1.633], [-3.079, 4.618, 1.633], [-6.157, 7.696, 1.633], [0.0, 1.539, 1.633], [0.0, 4.618, 1.633], [-1.539, 4.618, 2.721], [-4.618, 1.539, 2.721], [1.539, 4.618, 2.721], [-1.539, 1.539, 2.721], [-4.618, 4.618, 2.721], [-4.618, 7.696, 2.721], [-7.696, 4.618, 2.721], [-1.539, 6.157, 3.81], [-4.618, 3.079, 3.81], [1.539, 6.157, 3.81], [-1.539, 3.079, 3.81], [-4.618, 6.157, 3.81], [-7.696, 3.079, 3.81], [1.539, 3.079, 3.81], [0.002, 3.073, 4.898], [0.001, 6.159, 4.896], [-6.157, 6.156, 4.907], [0.001, -0.007, 4.896], [-3.078, 3.072, 4.9], [-3.081, 6.161, 4.894], [-6.156, 3.081, 4.898], [0.001, 1.528, 5.984], [-3.084, 7.699, 5.984], [-3.078, 4.62, 5.982], [0.002, 4.62, 5.987], [-6.155, 4.612, 5.999], [-6.157, 7.7, 6.0], [-3.079, 1.532, 6.004], [-1.541, 4.625, 7.04], [-1.522, 1.505, 7.079], [-4.639, 1.549, 7.075], [-7.704, 4.593, 7.08], [-4.604, 4.624, 7.083], [1.534, 4.617, 7.083], [-4.61, 7.708, 7.088], [-7.694, 6.14, 8.131], [-1.532, 3.04, 8.146], [-4.607, 6.174, 8.155], [-4.634, 3.08, 8.153], [-1.551, 6.199, 8.184], [1.554, 6.14, 8.192], [-7.699, 3.071, 8.216], [0.053, 3.005, 9.265], [-6.158, 6.105, 9.253], [-3.127, 2.864, 9.268], [-6.143, 3.322, 9.31], [0.042, 6.356, 9.321], [-3.134, 6.235, 9.351], [-6.158, 9.016, 9.352], [-1.575, 4.581, 9.492], [-6.407, 7.464, 11.078], [-3.059, 1.566, 11.124], [0.435, 5.052, 11.151], [-0.718, 0.839, 11.213], [-5.401, 2.309, 11.216], [-7.701, 3.093, 11.29], [-4.129, 6.71, 11.321], [-5.892, 4.837, 11.358], [-3.584, 4.226, 11.372], [-1.808, 5.988, 11.384], [1.079, 2.55, 11.467], [-1.314, 3.328, 11.497], [1.947, 5.56, 13.23], [-3.938, 2.72, 13.239], [-0.342, 6.324, 13.308], [-1.645, 1.916, 13.316], [-6.252, 3.499, 13.32], [-5.017, 7.913, 13.349], [-8.561, 4.293, 13.344], [-6.747, 6.124, 13.328], [-2.689, 7.123, 13.365], [0.155, 3.772, 13.363], [-4.475, 5.324, 13.377], [-2.174, 4.532, 13.388], [-0.726, 4.947, 15.35], [-3.031, 5.725, 15.364], [-5.335, 6.49, 15.36], [1.593, 4.178, 15.333], [-2.53, 3.123, 15.357], [-4.818, 3.895, 15.344], [-7.125, 4.684, 15.366], [-0.221, 2.369, 15.381], [1.069, 6.703, 15.348], [-1.238, 7.49, 15.343], [-3.556, 8.268, 15.378], [-5.868, 9.035, 15.363], [-2.881, 1.737, 17.353], [-5.193, 2.51, 17.361], [-7.511, 3.286, 17.375], [-0.581, 0.969, 17.374], [-1.603, 6.103, 17.382], [-3.915, 6.868, 17.395], [-6.223, 7.624, 17.373], [0.706, 5.312, 17.363], [-1.102, 3.53, 17.398], [-3.403, 4.301, 17.386], [-5.708, 5.058, 17.393], [1.211, 2.75, 17.399], [-1.974, 4.728, 19.403], [-4.276, 5.477, 19.41], [-6.593, 6.224, 19.401], [0.329, 3.925, 19.406], [-3.763, 2.906, 19.368], [-6.091, 3.658, 19.391], [-8.407, 4.434, 19.426], [-1.464, 2.137, 19.402], [-0.166, 6.465, 19.385], [-2.49, 7.24, 19.416], [-4.804, 8.005, 19.406], [2.136, 5.679, 19.389]]}, "structure_relaxed_in_r2scan": {"lattice_angstrom": [[3.079, 6.157, 0.0], [-9.236, 3.079, 0.0], [2.373, -0.771, 35.887]], "species": ["Ni", "Ni", "Ni", "Ni", "Ni", "V", "Ni", "V", "V", "Ni", "Ni", "V", "V", "V", "V", "V", "Ni", "Ni", "Ni", "Ni", "Ni", "Ni", "Ni", "Ni", "Ni", "Si", "Si", "Si", "Si", "Si", "Si", "Si", "C", "C", "C", "C", "C", "C", "C", "Si", "Si", "Si", "Si", "Si", "Si", "Si", "C", "C", "C", "C", "C", "C", "C", "Si", "Si", "Si", "Si", "Si", "Si", "Si", "C", "C", "C", "C", "C", "C", "C", "Si", "Si", "Si", "Si", "Si", "Si", "Si", "C", "C", "C", "C", "C", "C", "C", "Si", "Si", "Si", "Si", "Si", "Si", "Si", "C", "C", "C", "C", "C", "C", "C", "Si", "Si", "Si", "Si", "Si", "Si", "Si", "C", "C", "C", "C", "C", "C", "C", "Si", "Si", "Si", "Si", "Si", "Si", "Si", "C", "C", "C", "C", "C", "C", "C", "Si", "Si", "Si", "Si", "Si", "Si", "Si", "C", "C", "C", "C", "C", "C", "C", "Si", "Si", "Si", "Si", "Si", "Si", "Si", "C", "C", "C", "C", "C", "C", "C", "Si", "Si", "Si", "Si", "Si", "Si", "Si", "Ni", "Ni", "Ni", "Ni", "Ni", "Ni", "Ni", "Ni", "V", "V", "Ni", "V", "V", "V", "Ni", "V", "Ni", "Ni", "V", "Ni", "Ni", "V", "Ni", "Ni", "Ni", "Ni", "Ni", "Ni", "Ni", "V", "V", "V", "V", "Ni", "Ni", "Ni", "Ni", "Ni", "Ni", "Ni", "Ni", "V", "V", "V", "V", "Ni", "Ni", "Ni", "Ni", "Ni", "Ni", "Ni", "Ni", "V", "V", "V", "V", "Ni", "Ni", "Ni", "Ni"], "cartesian_positions_angstrom": [[-6.456, 2.261, -14.513], [-4.154, 1.474, -14.509], [-8.819, 3.01, -14.43], [-1.87, 0.728, -14.426], [-7.013, 4.828, -14.429], [-0.61, 5.071, -14.431], [-4.709, 4.118, -14.418], [1.732, 4.32, -14.424], [-2.925, 5.869, -14.419], [-0.092, 2.516, -14.379], [-2.423, 3.306, -14.336], [-5.204, 6.638, -14.313], [-4.924, 2.678, -12.613], [-7.36, 3.391, -12.604], [-2.703, 1.856, -12.417], [-0.379, 1.178, -12.414], [1.408, 2.977, -12.433], [-1.42, 6.256, -12.432], [-0.861, 3.755, -12.358], [0.864, 5.49, -12.356], [-3.684, 7.161, -12.314], [-5.602, 5.123, -12.284], [-3.176, 4.505, -12.232], [-6.079, 7.823, -12.212], [-6.148, 3.072, -10.592], [-1.717, 4.613, -10.433], [1.701, 4.635, -10.423], [-7.965, 4.646, -10.411], [-4.338, 1.508, -10.397], [-4.414, 4.647, -10.374], [-4.816, 7.673, -10.369], [-1.532, 1.533, -10.272], [-1.527, 6.144, -9.293], [1.527, 3.092, -9.301], [-4.617, 6.159, -9.255], [-7.714, 3.087, -9.236], [-4.593, 3.075, -9.235], [-1.53, 3.115, -9.235], [1.536, 6.123, -9.219], [-3.068, 6.181, -8.19], [-6.167, 6.136, -8.192], [0.002, 3.11, -8.176], [-0.001, 6.128, -8.17], [-3.063, 3.085, -8.157], [3.07, 6.154, -8.151], [-6.154, 3.08, -8.122], [-3.078, 1.532, -7.086], [0.003, 1.551, -7.086], [-3.076, 4.635, -7.087], [-6.156, 7.68, -7.086], [-3.074, 7.694, -7.072], [-6.16, 4.624, -7.073], [0.001, 4.617, -7.06], [-1.538, 1.54, -5.994], [-4.621, 7.689, -5.991], [-4.612, 4.626, -5.992], [-4.61, 1.539, -5.989], [-7.702, 4.621, -5.989], [1.542, 4.617, -5.987], [-1.54, 4.62, -5.987], [-1.542, 3.079, -4.899], [-1.539, 6.159, -4.897], [-7.695, 6.156, -4.897], [1.543, 6.158, -4.9], [-4.616, 3.082, -4.903], [-4.617, 6.157, -4.896], [-7.698, 3.076, -4.903], [0.0, 0.0, -3.81], [0.0, 3.079, -3.81], [-6.157, 3.079, -3.81], [-6.157, 6.157, -3.81], [0.0, 6.157, -3.81], [-3.079, 3.079, -3.81], [-3.079, 6.157, -3.81], [0.0, 1.539, -2.721], [0.0, 4.618, -2.721], [-6.157, 4.618, -2.721], [-6.157, 7.696, -2.721], [-3.079, 1.539, -2.721], [-3.079, 4.618, -2.721], [-3.079, 7.696, -2.721], [-4.618, 7.696, -1.633], [-7.696, 4.618, -1.633], [-4.618, 1.539, -1.633], [-4.618, 4.618, -1.633], [1.539, 4.618, -1.633], [-1.539, 1.539, -1.633], [-1.539, 4.618, -1.633], [-7.696, 3.079, -0.544], [-7.696, 6.157, -0.544], [-4.618, 3.079, -0.544], [-4.618, 6.157, -0.544], [1.539, 6.157, -0.544], [-1.539, 3.079, -0.544], [-1.539, 6.157, -0.544], [-3.079, 6.157, 0.544], [-6.157, 3.079, 0.544], [0.0, 6.157, 0.544], [-3.079, 3.079, 0.544], [-6.157, 6.157, 0.544], [0.0, 0.0, 0.544], [0.0, 3.079, 0.544], [-3.079, 7.696, 1.633], [-6.157, 4.618, 1.633], [-3.079, 1.539, 1.633], [-3.079, 4.618, 1.633], [-6.157, 7.696, 1.633], [0.0, 1.539, 1.633], [0.0, 4.618, 1.633], [-1.539, 4.618, 2.721], [-4.618, 1.539, 2.721], [1.539, 4.618, 2.721], [-1.539, 1.539, 2.721], [-4.618, 4.618, 2.721], [-4.618, 7.696, 2.721], [-7.696, 4.618, 2.721], [-1.539, 6.157, 3.81], [-4.618, 3.079, 3.81], [1.539, 6.157, 3.81], [-1.539, 3.079, 3.81], [-4.618, 6.157, 3.81], [-7.696, 3.079, 3.81], [1.539, 3.079, 3.81], [0.001, 3.076, 4.897], [0.001, 6.163, 4.898], [-6.157, 6.159, 4.909], [0.0, -0.004, 4.896], [-3.077, 3.074, 4.901], [-3.081, 6.167, 4.893], [-6.155, 3.085, 4.899], [0.002, 1.532, 5.976], [-3.082, 7.703, 5.977], [-3.077, 4.626, 5.975], [0.003, 4.624, 5.984], [-6.154, 4.616, 5.996], [-6.154, 7.705, 5.994], [-3.078, 1.536, 6.001], [-1.544, 4.632, 7.033], [-1.518, 1.509, 7.073], [-4.64, 1.562, 7.073], [-7.707, 4.6, 7.076], [-4.599, 4.636, 7.078], [1.537, 4.622, 7.079], [-4.607, 7.716, 7.086], [-7.685, 6.148, 8.122], [-1.532, 3.043, 8.135], [-4.604, 6.182, 8.148], [-4.634, 3.096, 8.141], [-1.551, 6.214, 8.182], [1.561, 6.145, 8.18], [-7.699, 3.083, 8.212], [0.052, 3.032, 9.232], [-6.15, 6.1, 9.263], [-3.131, 2.867, 9.265], [-6.142, 3.334, 9.307], [0.05, 6.35, 9.317], [-3.136, 6.278, 9.349], [-6.154, 9.026, 9.353], [-1.585, 4.598, 9.45], [-6.427, 7.443, 11.085], [-3.089, 1.551, 11.13], [0.392, 5.038, 11.155], [-0.766, 0.778, 11.244], [-5.459, 2.303, 11.198], [-7.739, 3.066, 11.319], [-4.135, 6.667, 11.329], [-5.912, 4.838, 11.396], [-3.573, 4.204, 11.375], [-1.837, 5.968, 11.389], [1.006, 2.546, 11.439], [-1.334, 3.304, 11.456], [1.938, 5.548, 13.23], [-3.944, 2.716, 13.218], [-0.353, 6.317, 13.309], [-1.638, 1.917, 13.303], [-6.266, 3.478, 13.317], [-5.009, 7.874, 13.347], [-8.557, 4.275, 13.336], [-6.763, 6.107, 13.321], [-2.682, 7.101, 13.348], [0.142, 3.774, 13.365], [-4.478, 5.292, 13.389], [-2.171, 4.517, 13.403], [-0.726, 4.95, 15.358], [-3.032, 5.724, 15.373], [-5.34, 6.478, 15.356], [1.594, 4.175, 15.333], [-2.525, 3.117, 15.351], [-4.823, 3.885, 15.355], [-7.135, 4.674, 15.367], [-0.219, 2.37, 15.381], [1.067, 6.685, 15.348], [-1.235, 7.481, 15.35], [-3.565, 8.248, 15.387], [-5.871, 9.017, 15.371], [-2.871, 1.736, 17.363], [-5.191, 2.502, 17.373], [-7.508, 3.286, 17.386], [-0.576, 0.973, 17.383], [-1.608, 6.098, 17.4], [-3.919, 6.859, 17.409], [-6.213, 7.619, 17.384], [0.715, 5.312, 17.38], [-1.104, 3.521, 17.419], [-3.404, 4.279, 17.405], [-5.713, 5.042, 17.413], [1.209, 2.746, 17.417], [-1.957, 4.732, 19.426], [-4.263, 5.476, 19.427], [-6.571, 6.225, 19.421], [0.354, 3.925, 19.431], [-3.756, 2.893, 19.397], [-6.073, 3.65, 19.427], [-8.385, 4.429, 19.448], [-1.451, 2.135, 19.434], [-0.153, 6.453, 19.41], [-2.484, 7.232, 19.453], [-4.791, 8.002, 19.438], [2.152, 5.672, 19.421]]}}, {"contact_face": "(101)", "contact_strains_percent": [6.3, -4.7], "area_angstrom2": 56.9, "formula": "C54Ni48Si60V20", "electron_barrier_eV": 0.48, "hole_barrier_eV": 1.74, "interface_energy_J_per_m2": 1.6, "k_mesh": [4, 4, 1], "largest_force_eV_per_angstrom": 0.095, "relaxation_settled": true, "thickest_mixed_layer_angstrom": 0.0, "contact_atoms": 68, "contact_atoms_over_3.6_angstrom_from_the_semiconductors": 44, "structure_from_the_learned_potential": {"lattice_angstrom": [[3.079, 6.157, 0.0], [-6.157, 6.157, 0.0], [-1.037, -1.339, 34.783]], "species": ["Ni", "Ni", "Ni", "Ni", "Ni", "Ni", "Ni", "Ni", "V", "V", "V", "V", "Ni", "Ni", "Ni", "Ni", "Ni", "Ni", "Ni", "Ni", "Si", "Si", "Si", "Si", "Si", "Si", "C", "C", "C", "C", "C", "C", "Si", "Si", "Si", "Si", "Si", "Si", "C", "C", "C", "C", "C", "C", "Si", "Si", "Si", "Si", "Si", "Si", "C", "C", "C", "C", "C", "C", "Si", "Si", "Si", "Si", "Si", "Si", "C", "C", "C", "C", "C", "C", "Si", "Si", "Si", "Si", "Si", "Si", "C", "C", "C", "C", "C", "C", "Si", "Si", "Si", "Si", "Si", "Si", "C", "C", "C", "C", "C", "C", "Si", "Si", "Si", "Si", "Si", "Si", "C", "C", "C", "C", "C", "C", "Si", "Si", "Si", "Si", "Si", "Si", "C", "C", "C", "C", "C", "C", "Si", "Si", "Si", "Si", "Si", "Si", "C", "C", "C", "C", "C", "C", "Si", "Si", "Si", "Si", "Si", "Si", "Ni", "Ni", "Ni", "Ni", "Ni", "Ni", "Ni", "Ni", "V", "V", "V", "V", "Ni", "Ni", "Ni", "Ni", "Ni", "Ni", "Ni", "Ni", "V", "V", "V", "V", "Ni", "Ni", "Ni", "Ni", "Ni", "Ni", "Ni", "Ni", "V", "V", "V", "V", "Ni", "Ni", "Ni", "Ni", "Ni", "Ni", "Ni", "Ni", "V", "V", "V", "V"], "cartesian_positions_angstrom": [[0.238, 7.666, -14.787], [-2.841, 10.745, -14.787], [-2.936, 6.133, -14.572], [0.142, 3.055, -14.572], [-0.726, 5.386, -13.995], [-3.804, 8.464, -13.995], [2.391, 6.822, -13.953], [-0.688, 9.901, -13.953], [1.624, 4.52, -13.164], [-1.455, 7.599, -13.164], [-1.712, 2.848, -13.053], [-4.79, 5.926, -13.053], [0.567, 6.787, -12.307], [-2.512, 9.865, -12.307], [0.386, 1.977, -12.152], [-2.692, 5.056, -12.152], [-3.359, 7.48, -11.958], [-0.28, 4.401, -11.958], [-0.3, 8.979, -11.382], [2.778, 5.9, -11.382], [-4.545, 4.711, -10.487], [-1.467, 1.632, -10.487], [-1.775, 7.615, -10.411], [1.304, 4.537, -10.411], [-1.561, 4.63, -10.257], [-4.64, 7.708, -10.257], [1.558, 6.168, -9.348], [-1.52, 9.246, -9.348], [-1.539, 3.072, -9.217], [-4.618, 6.151, -9.217], [1.525, 3.097, -9.22], [-1.554, 6.176, -9.22], [-3.062, 9.254, -8.203], [0.016, 6.176, -8.203], [3.062, 6.145, -8.177], [-0.016, 9.223, -8.177], [-3.084, 6.158, -8.133], [-0.006, 3.08, -8.132], [-3.074, 7.717, -7.089], [-3.077, 10.772, -7.087], [0.001, 7.694, -7.086], [0.006, 4.639, -7.088], [-3.085, 4.608, -7.077], [-0.004, 1.53, -7.078], [-4.616, 7.7, -5.991], [-1.538, 4.621, -5.992], [1.541, 4.619, -5.991], [-1.539, 7.696, -5.992], [1.538, 7.696, -5.988], [-1.542, 10.773, -5.987], [-1.538, 3.08, -4.903], [-1.541, 6.158, -4.902], [-1.539, 9.234, -4.9], [-4.616, 6.158, -4.903], [1.537, 3.081, -4.902], [1.539, 6.157, -4.901], [3.079, 6.157, -3.81], [0.0, 3.079, -3.81], [0.0, 6.157, -3.81], [0.0, 9.236, -3.81], [-3.079, 6.157, -3.81], [-3.079, 9.236, -3.81], [0.0, 1.539, -2.721], [0.0, 4.618, -2.721], [0.0, 7.696, -2.721], [-3.079, 4.618, -2.721], [-3.079, 7.696, -2.721], [-3.079, 10.775, -2.721], [-1.539, 10.775, -1.633], [-4.618, 7.696, -1.633], [1.539, 4.618, -1.633], [1.539, 7.696, -1.633], [-1.539, 4.618, -1.633], [-1.539, 7.696, -1.633], [-4.618, 6.157, -0.544], [1.539, 3.079, -0.544], [1.539, 6.157, -0.544], [-1.539, 3.079, -0.544], [-1.539, 6.157, -0.544], [-1.539, 9.236, -0.544], [0.0, 9.236, 0.544], [-3.079, 6.157, 0.544], [-3.079, 9.236, 0.544], [3.079, 6.157, 0.544], [0.0, 3.079, 0.544], [0.0, 6.157, 0.544], [-3.079, 4.618, 1.633], [-3.079, 7.696, 1.633], [-3.079, 10.775, 1.633], [0.0, 1.539, 1.633], [0.0, 4.618, 1.633], [0.0, 7.696, 1.633], [1.539, 7.696, 2.721], [-1.539, 4.618, 2.721], [-1.539, 7.696, 2.721], [-1.539, 10.775, 2.721], [-4.618, 7.696, 2.721], [1.539, 4.618, 2.721], [-1.539, 3.079, 3.81], [-1.539, 6.157, 3.81], [-1.539, 9.236, 3.81], [-4.618, 6.157, 3.81], [1.539, 3.079, 3.81], [1.539, 6.157, 3.81], [3.078, 6.15, 4.895], [-0.0, 3.078, 4.896], [0.001, 6.158, 4.899], [-0.001, 9.228, 4.895], [-3.079, 6.157, 4.896], [-3.077, 9.236, 4.899], [-0.017, 1.529, 5.978], [-3.095, 4.607, 5.977], [-3.066, 7.701, 5.994], [0.013, 4.623, 5.993], [0.004, 7.696, 6.003], [-3.074, 10.775, 6.003], [-4.633, 7.699, 7.035], [-1.554, 4.621, 7.034], [-1.539, 10.751, 7.092], [1.54, 7.673, 7.093], [-1.527, 7.699, 7.102], [1.551, 4.62, 7.102], [-4.619, 6.168, 8.119], [-1.54, 3.09, 8.119], [1.533, 3.062, 8.128], [-1.546, 6.14, 8.128], [-1.53, 9.226, 8.26], [1.548, 6.147, 8.26], [-3.095, 6.321, 9.195], [-0.016, 3.242, 9.195], [-2.988, 3.02, 9.309], [-6.067, 6.099, 9.309], [-3.202, 8.905, 9.326], [-0.124, 5.827, 9.326], [1.286, 7.249, 10.229], [-1.793, 10.328, 10.229], [0.732, 1.867, 10.69], [-2.346, 4.945, 10.69], [-3.032, 7.462, 11.153], [0.046, 4.384, 11.153], [-0.029, 8.955, 11.487], [-3.107, 12.034, 11.487], [-3.879, 9.77, 11.884], [-0.8, 6.692, 11.884], [-0.955, 2.112, 12.217], [-4.033, 5.19, 12.217], [1.156, 5.822, 12.893], [-1.922, 8.9, 12.893], [-4.824, 7.421, 12.95], [-1.745, 4.343, 12.95], [-2.617, 6.62, 13.596], [0.462, 3.541, 13.596], [-2.801, 11.137, 13.75], [0.278, 8.059, 13.75], [-3.654, 8.855, 14.51], [-3.642, 4.217, 14.484], [-0.576, 5.777, 14.51], [-0.564, 1.138, 14.484], [1.531, 4.954, 15.335], [-4.511, 6.506, 15.256], [-1.547, 8.032, 15.335], [-1.432, 3.427, 15.256], [0.663, 7.246, 16.085], [0.696, 2.638, 16.083], [-2.416, 10.325, 16.085], [-2.382, 5.716, 16.083], [-3.337, 7.986, 16.961], [-3.315, 3.39, 16.789], [-0.259, 4.908, 16.961], [-0.236, 0.312, 16.789], [1.931, 4.136, 17.683], [-4.274, 5.653, 17.668], [-1.148, 7.214, 17.683], [-1.195, 2.574, 17.668], [1.064, 6.433, 18.459], [-5.223, 7.936, 18.468], [-2.014, 9.511, 18.459], [-2.144, 4.857, 18.468], [-3.018, 7.124, 19.243], [0.094, 8.706, 19.262], [0.061, 4.045, 19.243], [-2.984, 11.785, 19.262]]}, "structure_relaxed_in_r2scan": {"lattice_angstrom": [[3.079, 6.157, 0.0], [-6.157, 6.157, 0.0], [-1.041, -1.399, 34.813]], "species": ["Ni", "Ni", "Ni", "Ni", "Ni", "Ni", "Ni", "Ni", "V", "V", "V", "V", "Ni", "Ni", "Ni", "Ni", "Ni", "Ni", "Ni", "Ni", "Si", "Si", "Si", "Si", "Si", "Si", "C", "C", "C", "C", "C", "C", "Si", "Si", "Si", "Si", "Si", "Si", "C", "C", "C", "C", "C", "C", "Si", "Si", "Si", "Si", "Si", "Si", "C", "C", "C", "C", "C", "C", "Si", "Si", "Si", "Si", "Si", "Si", "C", "C", "C", "C", "C", "C", "Si", "Si", "Si", "Si", "Si", "Si", "C", "C", "C", "C", "C", "C", "Si", "Si", "Si", "Si", "Si", "Si", "C", "C", "C", "C", "C", "C", "Si", "Si", "Si", "Si", "Si", "Si", "C", "C", "C", "C", "C", "C", "Si", "Si", "Si", "Si", "Si", "Si", "C", "C", "C", "C", "C", "C", "Si", "Si", "Si", "Si", "Si", "Si", "C", "C", "C", "C", "C", "C", "Si", "Si", "Si", "Si", "Si", "Si", "Ni", "Ni", "Ni", "Ni", "Ni", "Ni", "Ni", "Ni", "V", "V", "V", "V", "Ni", "Ni", "Ni", "Ni", "Ni", "Ni", "Ni", "Ni", "V", "V", "V", "V", "Ni", "Ni", "Ni", "Ni", "Ni", "Ni", "Ni", "Ni", "V", "V", "V", "V", "Ni", "Ni", "Ni", "Ni", "Ni", "Ni", "Ni", "Ni", "V", "V", "V", "V"], "cartesian_positions_angstrom": [[0.252, 7.692, -14.829], [-2.826, 10.771, -14.829], [-2.974, 6.156, -14.539], [0.105, 3.077, -14.539], [-0.743, 5.417, -14.0], [-3.822, 8.495, -14.0], [2.418, 6.851, -13.988], [-0.661, 9.929, -13.988], [1.642, 4.542, -13.188], [-1.437, 7.621, -13.188], [-1.726, 2.85, -13.032], [-4.804, 5.929, -13.032], [0.609, 6.805, -12.356], [-2.469, 9.884, -12.356], [0.336, 1.941, -12.13], [-2.742, 5.019, -12.13], [-3.362, 7.492, -11.981], [-0.283, 4.413, -11.981], [-0.307, 8.949, -11.369], [2.771, 5.871, -11.369], [-4.558, 4.713, -10.472], [-1.479, 1.634, -10.472], [-1.782, 7.6, -10.413], [1.296, 4.522, -10.413], [-1.572, 4.604, -10.27], [-4.651, 7.683, -10.27], [1.555, 6.16, -9.337], [-1.524, 9.238, -9.337], [-1.538, 3.066, -9.197], [-4.617, 6.144, -9.197], [1.521, 3.083, -9.222], [-1.558, 6.162, -9.222], [-3.071, 9.253, -8.199], [0.008, 6.174, -8.199], [3.064, 6.138, -8.166], [-0.014, 9.217, -8.166], [-3.082, 6.153, -8.127], [-0.004, 3.074, -8.127], [-3.072, 7.714, -7.081], [-3.078, 10.767, -7.078], [-0.0, 7.688, -7.078], [0.006, 4.635, -7.081], [-3.081, 4.604, -7.069], [-0.003, 1.525, -7.069], [-4.615, 7.698, -5.99], [-1.537, 4.62, -5.989], [1.54, 4.616, -5.989], [-1.539, 7.694, -5.989], [1.538, 7.694, -5.987], [-1.54, 10.772, -5.987], [-1.537, 3.078, -4.899], [-1.542, 6.157, -4.897], [-1.538, 9.234, -4.897], [-4.615, 6.157, -4.899], [1.537, 3.078, -4.897], [1.54, 6.155, -4.897], [3.079, 6.157, -3.81], [0.0, 3.079, -3.81], [0.0, 6.157, -3.81], [0.0, 9.236, -3.81], [-3.079, 6.157, -3.81], [-3.079, 9.236, -3.81], [0.0, 1.539, -2.721], [0.0, 4.618, -2.721], [0.0, 7.696, -2.721], [-3.079, 4.618, -2.721], [-3.079, 7.696, -2.721], [-3.079, 10.775, -2.721], [-1.539, 10.775, -1.633], [-4.618, 7.696, -1.633], [1.539, 4.618, -1.633], [1.539, 7.696, -1.633], [-1.539, 4.618, -1.633], [-1.539, 7.696, -1.633], [-4.618, 6.157, -0.544], [1.539, 3.079, -0.544], [1.539, 6.157, -0.544], [-1.539, 3.079, -0.544], [-1.539, 6.157, -0.544], [-1.539, 9.236, -0.544], [0.0, 9.236, 0.544], [-3.079, 6.157, 0.544], [-3.079, 9.236, 0.544], [3.079, 6.157, 0.544], [0.0, 3.079, 0.544], [0.0, 6.157, 0.544], [-3.079, 4.618, 1.633], [-3.079, 7.696, 1.633], [-3.079, 10.775, 1.633], [0.0, 1.539, 1.633], [0.0, 4.618, 1.633], [0.0, 7.696, 1.633], [1.539, 7.696, 2.721], [-1.539, 4.618, 2.721], [-1.539, 7.696, 2.721], [-1.539, 10.775, 2.721], [-4.618, 7.696, 2.721], [1.539, 4.618, 2.721], [-1.539, 3.079, 3.81], [-1.539, 6.157, 3.81], [-1.539, 9.236, 3.81], [-4.618, 6.157, 3.81], [1.539, 3.079, 3.81], [1.539, 6.157, 3.81], [3.079, 6.155, 4.895], [0.0, 3.083, 4.897], [0.002, 6.161, 4.901], [0.001, 9.233, 4.895], [-3.078, 6.162, 4.897], [-3.077, 9.24, 4.901], [-0.014, 1.535, 5.97], [-3.093, 4.613, 5.97], [-3.06, 7.706, 5.988], [0.018, 4.627, 5.988], [0.006, 7.702, 5.997], [-3.072, 10.78, 5.997], [-4.63, 7.707, 7.024], [-1.551, 4.629, 7.024], [-1.536, 10.759, 7.089], [1.543, 7.68, 7.089], [-1.519, 7.707, 7.102], [1.56, 4.628, 7.101], [-4.61, 6.181, 8.099], [-1.531, 3.103, 8.099], [1.54, 3.067, 8.114], [-1.539, 6.145, 8.114], [-1.526, 9.233, 8.261], [1.553, 6.154, 8.261], [-3.09, 6.273, 9.188], [-0.012, 3.194, 9.188], [-2.969, 3.036, 9.314], [-6.048, 6.114, 9.314], [-3.21, 8.947, 9.334], [-0.132, 5.868, 9.334], [1.287, 7.246, 10.258], [-1.792, 10.325, 10.258], [0.68, 1.868, 10.715], [-2.399, 4.946, 10.715], [-3.049, 7.474, 11.108], [0.03, 4.395, 11.108], [-0.033, 8.953, 11.505], [-3.112, 12.031, 11.505], [-3.913, 9.76, 11.903], [-0.834, 6.682, 11.903], [-0.965, 2.073, 12.278], [-4.043, 5.151, 12.278], [1.126, 5.81, 12.896], [-1.952, 8.889, 12.896], [-4.811, 7.414, 12.947], [-1.732, 4.335, 12.947], [-2.601, 6.623, 13.59], [0.478, 3.545, 13.59], [-2.835, 11.136, 13.784], [0.244, 8.058, 13.784], [-3.665, 8.84, 14.528], [-3.652, 4.198, 14.502], [-0.586, 5.762, 14.528], [-0.573, 1.119, 14.502], [1.494, 4.933, 15.366], [-4.503, 6.506, 15.246], [-1.584, 8.012, 15.366], [-1.424, 3.428, 15.246], [0.645, 7.235, 16.098], [0.706, 2.628, 16.109], [-2.434, 10.313, 16.098], [-2.373, 5.707, 16.109], [-3.353, 7.966, 17.017], [-3.316, 3.388, 16.766], [-0.274, 4.887, 17.017], [-0.238, 0.31, 16.765], [1.92, 4.121, 17.703], [-4.292, 5.645, 17.667], [-1.158, 7.2, 17.703], [-1.214, 2.566, 17.667], [1.089, 6.445, 18.462], [-5.255, 7.906, 18.493], [-1.99, 9.523, 18.462], [-2.176, 4.827, 18.493], [-3.016, 7.09, 19.285], [0.092, 8.685, 19.265], [0.062, 4.011, 19.285], [-2.986, 11.763, 19.265]]}}, {"contact_face": "(112)", "contact_strains_percent": [6.3, -3.9], "area_angstrom2": 56.9, "formula": "C65Ni43Si72V18", "electron_barrier_eV": 0.5, "hole_barrier_eV": 1.72, "interface_energy_J_per_m2": 1.83, "rough_electron_barriers_at_the_semiconductors_upper_and_lower_faces_from_the_field_in_its_middle_eV": [0.69, 0.32], "k_mesh": [4, 4, 1], "largest_force_eV_per_angstrom": 0.087, "relaxation_settled": true, "thickest_mixed_layer_angstrom": 0.6, "contact_atoms": 61, "contact_atoms_over_3.6_angstrom_from_the_semiconductors": 37, "structure_from_the_learned_potential": {"lattice_angstrom": [[-3.079, 6.157, 0.0], [-6.157, -6.157, 0.0], [1.781, 1.431, 37.985]], "species": ["V", "V", "V", "Ni", "Ni", "Ni", "Ni", "Ni", "Ni", "V", "V", "V", "Ni", "Ni", "Ni", "Ni", "Ni", "Si", "Si", "Si", "Ni", "Si", "Ni", "Si", "Si", "C", "C", "C", "C", "C", "Si", "Si", "Si", "Si", "Si", "Si", "C", "C", "C", "C", "C", "C", "Si", "Si", "Si", "Si", "Si", "Si", "C", "C", "C", "C", "C", "C", "Si", "Si", "Si", "Si", "Si", "Si", "C", "C", "C", "C", "C", "C", "Si", "Si", "Si", "Si", "Si", "Si", "C", "C", "C", "C", "C", "C", "Si", "Si", "Si", "Si", "Si", "Si", "C", "C", "C", "C", "C", "C", "Si", "Si", "Si", "Si", "Si", "Si", "C", "C", "C", "C", "C", "C", "Si", "Si", "Si", "Si", "Si", "Si", "C", "C", "C", "C", "C", "C", "Si", "Si", "Si", "Si", "Si", "Si", "C", "C", "C", "C", "C", "C", "Si", "Si", "Si", "Si", "Si", "Si", "C", "C", "C", "C", "C", "C", "Si", "Si", "Si", "Si", "Si", "Si", "C", "C", "C", "C", "C", "C", "Si", "Si", "Si", "Si", "Si", "Si", "Ni", "Ni", "Ni", "Ni", "Ni", "Ni", "Ni", "V", "V", "V", "Ni", "Ni", "Ni", "Ni", "Ni", "V", "V", "V", "Ni", "Ni", "Ni", "Ni", "Ni", "Ni", "V", "V", "V", "Ni", "Ni", "Ni", "Ni", "Ni", "Ni", "V", "V", "V", "Ni", "Ni", "Ni", "Ni", "Ni", "Ni"], "cartesian_positions_angstrom": [[-2.678, 2.834, -16.815], [-3.862, -1.28, -16.817], [-7.9, 0.766, -16.793], [-5.327, 0.694, -16.298], [-6.327, -3.407, -16.285], [-1.402, -1.302, -16.2], [-3.584, -3.564, -15.778], [-8.246, -1.384, -15.594], [-2.882, 0.76, -15.484], [-5.916, -1.359, -15.01], [-0.545, 0.576, -14.971], [-4.295, 2.85, -14.927], [-3.19, -1.512, -14.527], [-1.6, 2.739, -14.292], [-7.399, 0.449, -14.236], [-5.189, -3.416, -14.194], [-4.834, 0.57, -14.029], [-6.182, 2.6, -13.121], [-2.814, 0.366, -13.044], [-9.064, 0.097, -12.593], [-1.735, -1.596, -12.602], [-2.981, 3.088, -12.596], [-4.388, -1.559, -12.519], [-6.247, -0.021, -12.43], [-6.392, -3.123, -12.465], [-3.033, 4.665, -11.507], [-3.039, 1.558, -11.5], [-6.163, 1.547, -11.441], [-6.191, -1.579, -11.402], [-6.161, -4.621, -11.378], [-4.596, 1.544, -10.432], [-4.607, -4.585, -10.349], [-1.553, 1.527, -10.355], [-1.514, -1.524, -10.356], [-7.721, -1.535, -10.314], [-4.632, -1.545, -10.294], [-4.61, 3.077, -9.299], [-4.608, 0.024, -9.279], [-7.7, 0.016, -9.262], [-1.559, -0.002, -9.265], [-1.552, 3.074, -9.259], [-4.606, -3.074, -9.235], [-6.156, 0.009, -8.174], [-6.14, 3.082, -8.168], [-6.165, -3.073, -8.162], [-3.083, 3.081, -8.169], [-3.085, 0.002, -8.165], [-3.082, 6.16, -8.17], [-6.157, -1.53, -7.084], [-6.162, -4.616, -7.084], [-6.151, 1.543, -7.084], [-3.084, 4.621, -7.084], [-3.083, 1.541, -7.082], [-3.076, -1.538, -7.082], [-7.696, 1.541, -5.991], [-7.698, -1.535, -5.99], [-1.542, 1.543, -5.988], [-4.618, -1.54, -5.988], [-4.617, 1.54, -5.986], [-4.618, 4.622, -5.986], [-4.618, 3.08, -4.902], [-1.54, 0.004, -4.902], [-1.54, 3.082, -4.903], [-7.697, 0.003, -4.904], [-4.618, -3.078, -4.903], [-4.618, 0.0, -4.902], [-3.079, 0.0, -3.81], [-3.079, 3.079, -3.81], [0.0, 0.0, -3.81], [-6.157, -3.079, -3.81], [-6.157, 0.0, -3.81], [-3.079, -3.079, -3.81], [-3.079, 1.539, -2.721], [-3.079, 4.618, -2.721], [-6.157, -4.618, -2.721], [-6.157, -1.539, -2.721], [-6.157, 1.539, -2.721], [-3.079, -1.539, -2.721], [-4.618, 4.618, -1.633], [-1.539, 1.539, -1.633], [-7.696, -1.539, -1.633], [-7.696, 1.539, -1.633], [-4.618, -1.539, -1.633], [-4.618, 1.539, -1.633], [-1.539, 0.0, -0.544], [-1.539, 3.079, -0.544], [-7.696, 0.0, -0.544], [-4.618, -3.079, -0.544], [-4.618, 0.0, -0.544], [-4.618, 3.079, -0.544], [-3.079, 3.079, 0.544], [-3.079, 6.157, 0.544], [-6.157, -3.079, 0.544], [-6.157, 0.0, 0.544], [-3.079, -3.079, 0.544], [-3.079, 0.0, 0.544], [-3.079, 4.618, 1.633], [-6.157, -4.618, 1.633], [-6.157, -1.539, 1.633], [-6.157, 1.539, 1.633], [-3.079, -1.539, 1.633], [-3.079, 1.539, 1.633], [-1.539, 1.539, 2.721], [-7.696, -1.539, 2.721], [-7.696, 1.539, 2.721], [-4.618, -1.539, 2.721], [-4.618, 1.539, 2.721], [-1.539, -1.539, 2.721], [-1.539, 3.079, 3.81], [-7.696, 0.0, 3.81], [-4.618, -3.079, 3.81], [-4.618, 0.0, 3.81], [-4.618, 3.079, 3.81], [-1.539, 0.0, 3.81], [0.0, -0.0, 4.898], [-6.157, -3.08, 4.899], [-6.157, -0.0, 4.901], [-6.157, 3.074, 4.9], [-3.078, -0.003, 4.9], [-3.078, 3.075, 4.898], [-3.078, 4.616, 5.982], [-3.077, -1.545, 5.988], [-6.16, -1.54, 5.989], [-3.078, 1.536, 5.991], [-6.157, -4.618, 5.991], [-6.157, 1.537, 5.999], [-4.611, 4.613, 7.073], [-4.618, -1.544, 7.075], [-7.703, -1.541, 7.077], [-1.538, 1.54, 7.081], [-4.613, 1.532, 7.088], [-4.622, -4.623, 7.088], [-1.532, -0.007, 8.161], [-4.602, 3.08, 8.173], [-4.63, -3.075, 8.173], [-1.545, 3.084, 8.176], [-4.611, -0.017, 8.176], [-7.706, -0.011, 8.18], [-6.153, 3.077, 9.234], [-3.058, -0.01, 9.252], [-6.159, -0.033, 9.257], [-0.015, -0.009, 9.271], [-6.172, -3.06, 9.269], [-3.068, 3.08, 9.285], [-6.155, 1.527, 10.278], [-6.205, -4.604, 10.332], [-3.055, -1.542, 10.334], [-3.065, 1.51, 10.354], [-3.059, 4.634, 10.395], [-6.171, -1.549, 10.405], [-7.721, 1.508, 11.336], [-4.634, 1.443, 11.426], [-4.6, 4.441, 11.458], [-4.596, -1.508, 11.477], [-1.555, 1.652, 11.501], [-7.691, -1.468, 11.606], [-3.659, -3.179, 12.628], [-4.356, 2.864, 13.087], [-5.062, -0.001, 13.111], [-7.582, 0.337, 13.128], [-1.778, 3.034, 13.258], [-2.506, -1.153, 13.422], [-0.924, 0.769, 13.508], [-5.433, -3.362, 14.003], [-3.033, 4.853, 14.003], [-3.184, 0.947, 14.108], [-6.777, -1.346, 14.591], [-5.965, 2.856, 14.816], [-4.333, -1.285, 15.126], [-3.479, 2.852, 15.324], [-8.491, 0.685, 15.285], [-5.853, 0.643, 15.678], [-7.146, -3.554, 15.772], [-1.862, -1.32, 15.802], [-3.448, 0.668, 16.428], [-4.629, -3.471, 16.401], [-2.432, 4.72, 16.392], [-6.115, -1.529, 16.904], [-1.006, 0.529, 17.019], [-5.169, 2.593, 17.055], [-2.586, 2.551, 17.653], [-3.605, -1.558, 17.541], [-7.688, 0.503, 17.584], [-5.253, 0.429, 18.178], [-6.278, -3.661, 18.197], [-4.171, 4.535, 18.169], [-7.808, -1.67, 18.732], [-2.779, 0.361, 18.802], [-3.82, -3.724, 18.804], [-4.392, 2.37, 19.41], [-5.372, -1.74, 19.342], [-0.248, 0.318, 19.359], [-7.022, 0.288, 19.999], [-1.808, 2.309, 20.012], [-2.817, -1.791, 19.955], [-3.313, 4.299, 20.482], [-4.561, 0.179, 20.599], [-5.543, -3.913, 20.601]]}, "structure_relaxed_in_r2scan": {"lattice_angstrom": [[-3.079, 6.157, 0.0], [-6.157, -6.157, 0.0], [1.833, 1.431, 37.972]], "species": ["V", "V", "V", "Ni", "Ni", "Ni", "Ni", "Ni", "Ni", "V", "V", "V", "Ni", "Ni", "Ni", "Ni", "Ni", "Si", "Si", "Si", "Ni", "Si", "Ni", "Si", "Si", "C", "C", "C", "C", "C", "Si", "Si", "Si", "Si", "Si", "Si", "C", "C", "C", "C", "C", "C", "Si", "Si", "Si", "Si", "Si", "Si", "C", "C", "C", "C", "C", "C", "Si", "Si", "Si", "Si", "Si", "Si", "C", "C", "C", "C", "C", "C", "Si", "Si", "Si", "Si", "Si", "Si", "C", "C", "C", "C", "C", "C", "Si", "Si", "Si", "Si", "Si", "Si", "C", "C", "C", "C", "C", "C", "Si", "Si", "Si", "Si", "Si", "Si", "C", "C", "C", "C", "C", "C", "Si", "Si", "Si", "Si", "Si", "Si", "C", "C", "C", "C", "C", "C", "Si", "Si", "Si", "Si", "Si", "Si", "C", "C", "C", "C", "C", "C", "Si", "Si", "Si", "Si", "Si", "Si", "C", "C", "C", "C", "C", "C", "Si", "Si", "Si", "Si", "Si", "Si", "C", "C", "C", "C", "C", "C", "Si", "Si", "Si", "Si", "Si", "Si", "Ni", "Ni", "Ni", "Ni", "Ni", "Ni", "Ni", "V", "V", "V", "Ni", "Ni", "Ni", "Ni", "Ni", "V", "V", "V", "Ni", "Ni", "Ni", "Ni", "Ni", "Ni", "V", "V", "V", "Ni", "Ni", "Ni", "Ni", "Ni", "Ni", "V", "V", "V", "Ni", "Ni", "Ni", "Ni", "Ni", "Ni"], "cartesian_positions_angstrom": [[-2.678, 2.82, -16.775], [-3.878, -1.299, -16.804], [-7.906, 0.743, -16.794], [-5.333, 0.689, -16.286], [-6.32, -3.424, -16.291], [-1.423, -1.312, -16.175], [-3.606, -3.561, -15.796], [-8.242, -1.387, -15.587], [-2.901, 0.729, -15.514], [-5.916, -1.363, -15.006], [-0.542, 0.584, -14.966], [-4.333, 2.841, -14.92], [-3.225, -1.514, -14.509], [-1.603, 2.701, -14.291], [-7.364, 0.453, -14.24], [-5.165, -3.42, -14.184], [-4.816, 0.538, -14.015], [-6.161, 2.568, -13.104], [-2.772, 0.422, -13.072], [-9.055, 0.12, -12.61], [-1.748, -1.58, -12.564], [-2.992, 3.092, -12.615], [-4.388, -1.559, -12.484], [-6.245, -0.017, -12.427], [-6.388, -3.136, -12.471], [-3.039, 4.674, -11.522], [-3.036, 1.57, -11.496], [-6.162, 1.542, -11.418], [-6.181, -1.584, -11.403], [-6.157, -4.621, -11.364], [-4.591, 1.538, -10.425], [-4.607, -4.584, -10.343], [-1.551, 1.525, -10.352], [-1.512, -1.528, -10.346], [-7.721, -1.535, -10.329], [-4.634, -1.547, -10.28], [-4.607, 3.075, -9.29], [-4.608, 0.02, -9.266], [-7.697, 0.009, -9.26], [-1.556, -0.004, -9.258], [-1.55, 3.079, -9.258], [-4.606, -3.077, -9.224], [-6.156, 0.005, -8.174], [-6.139, 3.078, -8.17], [-6.164, -3.071, -8.163], [-3.08, 3.082, -8.172], [-3.083, 0.003, -8.165], [-3.08, 6.158, -8.172], [-6.157, -1.533, -7.079], [-6.162, -4.616, -7.082], [-6.151, 1.541, -7.08], [-3.081, 4.62, -7.08], [-3.081, 1.543, -7.08], [-3.074, -1.539, -7.079], [-7.696, 1.541, -5.993], [-7.697, -1.535, -5.99], [-1.542, 1.541, -5.989], [-4.616, -1.54, -5.99], [-4.617, 1.539, -5.988], [-4.617, 4.621, -5.988], [-4.618, 3.079, -4.9], [-1.539, 0.002, -4.899], [-1.539, 3.081, -4.902], [-7.697, 0.002, -4.902], [-4.618, -3.079, -4.902], [-4.617, -0.0, -4.9], [-3.079, 0.0, -3.81], [-3.079, 3.079, -3.81], [0.0, 0.0, -3.81], [-6.157, -3.079, -3.81], [-6.157, 0.0, -3.81], [-3.079, -3.079, -3.81], [-3.079, 1.539, -2.721], [-3.079, 4.618, -2.721], [-6.157, -4.618, -2.721], [-6.157, -1.539, -2.721], [-6.157, 1.539, -2.721], [-3.079, -1.539, -2.721], [-4.618, 4.618, -1.633], [-1.539, 1.539, -1.633], [-7.696, -1.539, -1.633], [-7.696, 1.539, -1.633], [-4.618, -1.539, -1.633], [-4.618, 1.539, -1.633], [-1.539, 0.0, -0.544], [-1.539, 3.079, -0.544], [-7.696, 0.0, -0.544], [-4.618, -3.079, -0.544], [-4.618, 0.0, -0.544], [-4.618, 3.079, -0.544], [-3.079, 3.079, 0.544], [-3.079, 6.157, 0.544], [-6.157, -3.079, 0.544], [-6.157, 0.0, 0.544], [-3.079, -3.079, 0.544], [-3.079, 0.0, 0.544], [-3.079, 4.618, 1.633], [-6.157, -4.618, 1.633], [-6.157, -1.539, 1.633], [-6.157, 1.539, 1.633], [-3.079, -1.539, 1.633], [-3.079, 1.539, 1.633], [-1.539, 1.539, 2.721], [-7.696, -1.539, 2.721], [-7.696, 1.539, 2.721], [-4.618, -1.539, 2.721], [-4.618, 1.539, 2.721], [-1.539, -1.539, 2.721], [-1.539, 3.079, 3.81], [-7.696, 0.0, 3.81], [-4.618, -3.079, 3.81], [-4.618, 0.0, 3.81], [-4.618, 3.079, 3.81], [-1.539, 0.0, 3.81], [0.001, 0.002, 4.901], [-6.156, -3.077, 4.902], [-6.157, 0.001, 4.905], [-6.156, 3.077, 4.903], [-3.077, -0.001, 4.903], [-3.078, 3.078, 4.901], [-3.075, 4.618, 5.981], [-3.074, -1.543, 5.987], [-6.158, -1.538, 5.99], [-3.075, 1.54, 5.991], [-6.153, -4.615, 5.99], [-6.155, 1.54, 5.998], [-4.608, 4.618, 7.074], [-4.615, -1.54, 7.076], [-7.7, -1.537, 7.082], [-1.533, 1.547, 7.083], [-4.61, 1.539, 7.089], [-4.62, -4.619, 7.092], [-1.527, 0.0, 8.152], [-4.598, 3.087, 8.17], [-4.627, -3.07, 8.17], [-1.538, 3.09, 8.177], [-4.606, -0.011, 8.167], [-7.701, -0.008, 8.178], [-6.15, 3.087, 9.232], [-3.051, 0.0, 9.245], [-6.149, -0.029, 9.255], [-0.014, -0.004, 9.269], [-6.164, -3.056, 9.278], [-3.064, 3.09, 9.286], [-6.147, 1.532, 10.266], [-6.197, -4.605, 10.333], [-3.047, -1.529, 10.32], [-3.059, 1.52, 10.352], [-3.056, 4.641, 10.393], [-6.155, -1.537, 10.412], [-7.71, 1.484, 11.329], [-4.629, 1.474, 11.41], [-4.599, 4.472, 11.457], [-4.569, -1.497, 11.482], [-1.549, 1.65, 11.497], [-7.69, -1.466, 11.607], [-3.732, -3.202, 12.672], [-4.41, 2.887, 13.087], [-5.084, 0.049, 13.11], [-7.59, 0.358, 13.162], [-1.79, 3.02, 13.272], [-2.632, -1.149, 13.35], [-1.009, 0.73, 13.494], [-5.468, -3.382, 14.021], [-3.08, 4.829, 13.982], [-3.222, 0.963, 14.13], [-6.816, -1.36, 14.591], [-5.981, 2.889, 14.82], [-4.392, -1.283, 15.122], [-3.519, 2.86, 15.344], [-8.578, 0.67, 15.279], [-5.954, 0.658, 15.664], [-7.192, -3.582, 15.78], [-1.864, -1.269, 15.733], [-3.506, 0.671, 16.425], [-4.644, -3.486, 16.4], [-2.426, 4.721, 16.405], [-6.122, -1.544, 16.89], [-1.052, 0.512, 17.027], [-5.17, 2.565, 17.046], [-2.597, 2.54, 17.649], [-3.564, -1.564, 17.492], [-7.696, 0.491, 17.567], [-5.262, 0.417, 18.197], [-6.268, -3.666, 18.193], [-4.15, 4.526, 18.161], [-7.773, -1.7, 18.727], [-2.776, 0.334, 18.791], [-3.807, -3.746, 18.78], [-4.356, 2.344, 19.402], [-5.322, -1.755, 19.33], [-0.217, 0.295, 19.342], [-6.999, 0.268, 20.014], [-1.771, 2.292, 20.008], [-2.777, -1.791, 19.941], [-3.261, 4.276, 20.468], [-4.52, 0.156, 20.575], [-5.497, -3.94, 20.576]]}}], "notes_on_the_results": {"notes": ["the search could add or remove atoms at the chemical potentials given, as if from a reservoir, and the interface energy includes what that gained; had the two crystals been their only source, with pure elements left over, the same cells would give 2.03 J/m², or less if those elements reacted in turn"]}, "run_times": ["structure search with the learned potential PET-MAD, 7 runs (174 to 278 atoms): 796 to 2,324 s each on 16 vCPUs (AMD EPYC, Intel Xeon).", "r²SCAN relaxation in our DFT code, 3 runs (182 to 219 atoms): 123 to 495 s each on 16 vCPUs (AMD EPYC, Intel Xeon).", "r²SCAN single point in our DFT code (219 atoms): 2,032 s on 16 vCPUs (AMD EPYC).", "r²SCAN single point in our DFT code, 2 runs (182 to 198 atoms): 354 to 467 s each on 16 vCPUs (Intel Xeon)."]}